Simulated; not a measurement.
{"formula": "Ba3AlF9", "space_group": "Pnma", "property": "point defect", "of": {"defect": "interstitial Al"}, "method": {"name": "DD-RSH-CAM supercell at one k-point, with the atoms held where r²SCAN left them after a search in PBEsol, and corrected for its size", "program": "VASP 6.6.1, with our DFT code for the band gap and the permittivities, and pydefect 0.10.1 for the correction"}, "notes": ["Charges from +3 to −3 were calculated, in a supercell of 104 atoms whose images lie 11.1 Å apart. There, at one mean-value k-point, away from Γ, VASP relaxed 19 defect structures with PBEsol, and then, with r²SCAN, the best at each charge that the defect held. A relaxation stops, often at its first step in the second functional, once it is predicted to gain under 4 meV more in the first or 8 meV in the second, and that gain is counted. One that runs out of steps may have up to 50 meV left. The size correction (after Kumagai and Oba) uses a static permittivity of 8 to 55 by axis.", "Only its likeliest places were calculated, so a lower one may have been missed.", "The remaining notes are on the crystal's structure and ground state.", "The gap of a halide in r²SCAN is typically 25 to 35% too narrow, by our tests."], "caution": "Some of these results are doubtful; see the notes after them.", "values": {"stable_charges": null, "transition_levels": null}, "structure": {"cell": {"a": 10.072, "b": 5.543, "c": 14.835}, "sites": [["Ba", "4c", 0.053, 0.25, 0.1015], ["Ba", "4c", 0.1699, 0.25, 0.5429], ["Ba", "4c", 0.2653, 0.25, 0.8202], ["Al", "4c", 0.4788, 0.25, 0.1682], ["F", "4c", 0.1381, 0.25, 0.275], ["F", "4c", 0.3281, 0.25, 0.1011], ["F", "4c", 0.3601, 0.25, 0.6523], ["F", "8d", 0.0458, 0.0179, 0.4071], ["F", "8d", 0.0812, 0.5192, 0.7413], ["F", "8d", 0.1491, 0.0032, 0.9567]], "relaxed_in": "r²SCAN", "starting_structure": "a measured one from the Crystallography Open Database"}, "ground_state": {"method": "r²SCAN", "program": "our DFT code", "energy_above_hull_meV_per_atom": 8, "magnetic_order": "none"}, "notes_on_the_results": {"notes": ["VASP then ran DD-RSH-CAM on seven of the defect's structures and on the perfect cell, with the atoms held. Those are the states that were stable in r²SCAN or might become so, and the hybrid hasn't tested any other charge. The valence-band top is the perfect cell's highest level, moved by r²SCAN's step from its k-point to the true top, and the gap of 12.7 eV is DD-RSH-CAM's by our DFT code. DD-RSH-CAM's share of exact exchange falls from 100% at short range to 44% at long range, which is the inverse of the crystal's electronic permittivity, and is half way between at 0.3 Å.", "Its levels in DD-RSH-CAM aren't settled, since not every run finished soundly.", "Counting from the valence-band top, the study from r²SCAN's energies, in HSE06's gap of 8.9 eV, has (+3/0) at 6.33 eV; (0/−1) at 7.17 eV; (−1/−2) at 7.26 eV; (−2/−3) at 7.42 eV. That puts (+3/0) 2.62 eV, (0/−1) 1.78 eV, (−1/−2) 1.69 eV and (−2/−3) 1.53 eV below HSE06's conduction-band bottom.", "These further numbers aren't settled. By DD-RSH-CAM's own states, at +3, +1, 0, −1, −2 and −3, (+3/0) lies 3.63 eV below the conduction-band bottom, (0/−1) lies 2.91 eV below the conduction-band bottom, (−1/−2) lies 2.69 eV below the conduction-band bottom and (−2/−3) lies 2.55 eV below the conduction-band bottom."], "on_the_method": {"known_error": "This sort of defect wasn't checked systematically, but donors' levels deeper than 0.1 eV were 0.4 eV from measured ones on average, and anion vacancies' 0.2 eV."}}, "run_times": {"this_property": ["Our DFT code, r²SCAN DFPT permittivity and Born charges with their ground state (52 atoms, 12 k-points, further k-points of its own for the field's response): 57 s on 16 vCPUs (AMD EPYC).", "Our DFT code, RPA@r²SCAN dielectric matrix at one q-point with its ground state (52 atoms, 2 k-points, 3,455 empty bands, 100 eV screening cutoff): 3.3 min on 16 vCPUs (AMD EPYC).", "Our DFT code, DD-RSH-CAM single point (52 atoms, 8 k-points): 2.6 min on 32 vCPUs (Intel Xeon).", "Our DFT code, r²SCAN single point (52 atoms, 12 k-points): 26 s on 4 vCPUs (AMD EPYC).", "Our DFT code, HSE06 single point (52 atoms, 8 k-points): 2.5 min on 32 vCPUs (AMD EPYC).", "Our DFT code, r²SCAN single point with band energies (52 atoms, 30 k-points, bands at 4 k-points): 21 s on 16 vCPUs (AMD EPYC).", "Our DFT code, r²SCAN DFPT Γ-point phonons, permittivity and Born charges with their ground state (52 atoms, 12 k-points, further k-points of its own for the field's response): 3.6 min on 16 vCPUs (AMD EPYC).", "pydefect, finite-size charge corrections, 29 runs: 2 to 4 s each on 4 vCPUs, summing to 90 s.", "Its runs, timed or not, include those on the perfect crystal, and the semilocal search for the defect's structures."]}}